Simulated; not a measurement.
{"formula": "EuCdB5O10", "space_group": "P2_1/c", "property": "magnetic ground state among collinear orders", "method": {"name": "r²SCAN", "program": "dft", "known_error": "On compounds whose moments are Eu's in our tests, it told rightly whether a magnet has a net moment or is an antiferromagnet in 40 of 65, gave a net moment to 25 of the 51 antiferromagnets, and gave moments to all 6 that have no magnetic order. Its competing phases and elements may have used any of our builds. Put on one zero, their energies agreed within 0.13 meV per atom in nine of ten, but about one magnetic run in fifty ended in another state."}, "notes": ["The moments are spins alone, and a site's is that within a sphere whose radius is about 0.4 of its atom's shortest bond.", "A label such as O3 counts that element's sites, in the structure's order.", "r²SCAN puts Eu's filled 4f levels too high, which narrows the gap of a compound of divalent Eu or closes it, and its volume can be 5% too small. It also binds trivalent Eu too weakly, by about 0.6 eV for each Eu atom beyond its usual error, in our test against measurement.", "Beside the open 4f shell of trivalent Ce, Eu or Yb, the gap in r²SCAN usually opens at the 4f levels, and was 4 to 8 times too narrow in our tests on five oxides."], "caution": "Some of these results are doubtful; see the notes after them.", "values": {"magnetic_order": "ferromagnetic", "kind_of_order_is_decided_in_this_method": false, "net_moment_μB_per_formula_unit": 6.0, "magnetisation_T": 0.43, "site_moments_μB": {"Eu": 6.01, "O3": -0.04}, "list_of_orders": [{"order": "parallel spins", "energy_meV_per_magnetic_atom": 0}, {"order": "spins opposed in none of the Eu–Eu pairs at 4.05 Å, all at 6.27 Å and none at 6.63 Å", "energy_meV_per_magnetic_atom": 0.3}, {"order": "spins opposed in none of the Eu–Eu pairs at 4.05 Å, none at 6.27 Å and all at 6.63 Å", "energy_meV_per_magnetic_atom": 0.4}, {"order": "spins opposed in none of the Eu–Eu pairs at 4.05 Å, all at 6.27 Å and all at 6.63 Å", "energy_meV_per_magnetic_atom": 0.6}, {"order": "spins opposed in all of the Eu–Eu pairs at 4.05 Å, all at 6.27 Å and none at 6.63 Å", "energy_meV_per_magnetic_atom": 2.3}]}, "structure": {"cell": {"a": 8.64, "b": 7.885, "c": 12.693, "beta": 131.22}, "sites": [["Eu", "4e", 0.0409, 0.1786, 0.2378], ["Cd", "4e", 0.4735, 0.5938, 0.8718], ["B", "4e", 0.0783, 0.6752, 0.5956], ["B", "4e", 0.1446, 0.6066, 0.9903], ["B", "4e", 0.2788, 0.0286, 0.0572], ["B", "4e", 0.3329, 0.5738, 0.2491], ["B", "4e", 0.4683, 0.1767, 0.9051], ["O", "4e", 0.0199, 0.7337, 0.9737], ["O", "4e", 0.1002, 0.1114, 0.9249], ["O", "4e", 0.1237, 0.5623, 0.8783], ["O", "4e", 0.1863, 0.7062, 0.2187], ["O", "4e", 0.2215, 0.535, 0.6376], ["O", "4e", 0.2898, 0.5335, 0.1182], ["O", "4e", 0.3059, 0.0813, 0.7977], ["O", "4e", 0.3329, 0.62, 0.5118], ["O", "4e", 0.4114, 0.1683, 0.4192], ["O", "4e", 0.4574, 0.1384, 0.1467]], "relaxed_in": "r²SCAN", "starting_structure": "a measured one from the Crystallography Open Database"}, "ground_state": {"method": "r²SCAN", "program": "dft", "energy_above_hull_meV_per_atom": 0}, "notes_on_the_results": {"notes": ["By their coarse meshes of k-points, the list's energies can be several meV off.", "Its Eu has a moment of about 6 μB, which marks it as trivalent, or nearly so. The real trivalent ion has no moment in its ground state, since its orbital moment, which is left out here, cancels its spin. r²SCAN also puts its one empty majority-spin 4f level at or just above the Fermi level, which closes any real gap or makes it far too narrow.", "The magnetic order is undecided, since the lowest states are too close to rank with confidence. One of them has opposed spins and no net moment, and the values are for another.", "This is the lowest state found from 14 collinear starts. The list's distances and energies, per Eu, are from rougher runs with fewer k-points, on the structure relaxed from parallel spins. With the full k-points, and relaxed only where that promised a gain, the best other state lies 0.3 meV per Eu higher. In the rougher runs, an opposed order at +2.4 meV per Eu has a gap in r²SCAN that is 0.07 eV wider than parallel spins'. The list leaves out further states, from +1.4 up."]}}